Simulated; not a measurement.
{"pair": "Sr–In", "atomic_numbers": [38, 49], "series": ["Short-range repulsion between Sr and another atom", "Short-range repulsion between In and another atom"], "about": "The energy of two neutral atoms as they're pushed together, over that of the separate atoms in the same method. It sets how an ion scatters and slows in plasma etching, sputtering and implantation. Each value is that of the lowest electronic state found with the nuclei at rest. A real collision can be too fast to stay in that state, and can eject electrons, and in a solid the neighbours change the last few eV.", "method": "All-electron calculations in PySCF, spin-unrestricted, with scalar relativity (spin-free X2C), Gaussian nuclei, density fitting and no spin–orbit coupling. The basis is Dyall's uncontracted all-electron triple-zeta one, to which we added even-tempered diffuse functions, and d and f functions in its gaps. It has no counterpoise correction. Of the functionals, r²SCAN is the main one, and only ωB97M-V has a term for dispersion.", "search": "At each distance r²SCAN searched the spins and the numbers of filled σ, π, δ and φ orbitals, in the like double-zeta basis, with real orbitals and the symmetry C2v. It moved one electron at a time, tried the neighbouring distances' configurations and orbitals, and tried opposite spins on the two atoms. The other methods ranked up to twelve of its configurations within 2 eV of its lowest, in that basis. Its own lowest few and each of theirs were then run in the triple-zeta basis, where each method gives its lowest. They all start from r²SCAN's orbitals, so they can miss a state that it puts higher or lacks, as where Hartree–Fock would part the two spins further, or slide into another of the same symmetry. No solution's stability was tested, so one may be a saddle point, and too high. For each free atom, up to eight within 2 eV were run in every method. A d-block atom was also run from every high-spin filling of its s and d orbitals, and of their hybrids. Under about 100 eV, Hartree–Fock then made a like search of its own for the pair, and gives the lower of its two results. MP2 and CCSD(T) weren't run on that search's states.", "correlated_methods": "CCSD(T) is unrestricted MP2 in the triple-zeta basis, plus the difference between CCSD(T) and MP2 in the double-zeta one, without its highest empty orbitals. For the pair it's the lowest over the configurations that are lowest in r²SCAN, ωB97M-V or MP2. A run with an amplitude over 0.6 has broken down, and isn't counted, for the pair or for an atom. CCSD(T) also needs the same Hartree–Fock determinant in both bases. So under 100 eV it isn't given where a jump in the difference between their MP2 correlation energies suggests otherwise, as at about 0.2% of points. MP2 and CCSD(T) correlate the outer 23 of the 87 electrons, and are given only at distances where a gap still lies between those and the rest. In MP2 tests of four heavy pairs that freeze shallow shells, that raised the repulsion by up to 4% at 20 to 110 eV, and by up to 16% at a few eV.", "formulas": "ZBL, Kr–C and Molière aren't calculations of this pair. They're the general screened Coulomb formulas that simulators of sputtering and implantation use, with the last two on Firsov's screening length, as in SDTrimSP's manual (Mutzke et al., report IPP 2019-02).", "numerical_checks": "A sample of 89 pairs was searched again, about twice as widely. Atoms with open d shells are the hardest to search, and there is one such atom in 39 of those pairs, and two in 14. Of the sample's 1845 distances, the second search was over 0.05 eV lower at 5 (at worst by 0.08 eV, for Mg–La at 2.2 Å, or 4% of its energy of 2.11 eV), and the first at 4 (at worst by 0.12 eV, for Br–Zr at 2 Å, or 7.1% of its energy of -1.67 eV). At 24 test geometries of 12 pairs, a much finer grid, exact integrals on the same density, and dropping fewer nearly dependent functions each moved r²SCAN's repulsion by at most 0.004 eV, and at most 0.7%.", "lab_check": "This sort of pair hasn't been checked against measurements, which we have only for pairs of noble gases. Pairs of noble gases missed our check against 26 curves of 14 pairs, which were fitted to the scattering of fast beams between 1954 and 1974, and mostly come from one review (Leonas, Sov. Phys. Usp. 15, 266 (1973)). At the middles of those curves, from 0.4 to 78 eV, r²SCAN's closest approach is off by a mean 5.4% (the mark was 5%, the signed mean is +3.7% and the worst 13%), CCSD(T)'s by 5.4% and the ZBL formula's by 9.7%. In its changes between pairs, of a mean 0.61 Å, r²SCAN is off by 21% (the mark was a third), with the right sign in 219 of the 222 over 0.1 Å.", "free_atoms_in_r²SCAN": {"Sr": {"spin": 0, "highest_filled_level_eV": -3.58}, "In": {"spin": 1, "highest_filled_level_eV": -3.06}}, "energies_eV": [{"distance_Å": 0.3, "r²SCAN": 10982.3, "LDA": 10955.3, "PBE0": 10975.7, "ωB97M-V": 10982.3, "Hartree–Fock": 10995.6, "ZBL": 11289.2, "Kr–C": 10717.5, "Molière": 11396.3}, {"distance_Å": 0.35, "r²SCAN": 7518.6, "LDA": 7496.3, "PBE0": 7514.0, "ωB97M-V": 7519.8, "Hartree–Fock": 7533.5, "ZBL": 7556.3, "Kr–C": 7162.5, "Molière": 7969.9}, {"distance_Å": 0.4, "r²SCAN": 5258.1, "LDA": 5240.0, "PBE0": 5254.7, "ωB97M-V": 5259.1, "Hartree–Fock": 5271.1, "MP2": 5267.6, "CCSD(T)": 5267.9, "ZBL": 5235.1, "Kr–C": 4943.0, "Molière": 5747.3}, {"distance_Å": 0.45, "r²SCAN": 3714.3, "LDA": 3699.7, "PBE0": 3711.8, "ωB97M-V": 3715.5, "Hartree–Fock": 3725.3, "MP2": 3720.2, "CCSD(T)": 3721.0, "ZBL": 3728.5, "Kr–C": 3500.8, "Molière": 4236.0}, {"distance_Å": 0.5, "r²SCAN": 2711.3, "LDA": 2699.1, "PBE0": 2709.5, "ωB97M-V": 2712.4, "Hartree–Fock": 2721.3, "MP2": 2715.9, "CCSD(T)": 2716.7, "ZBL": 2715.6, "Kr–C": 2533.3, "Molière": 3172.6}, {"distance_Å": 0.6, "r²SCAN": 1559.2, "LDA": 1550.5, "PBE0": 1558.2, "ωB97M-V": 1560.8, "Hartree–Fock": 1567.4, "MP2": 1562.8, "CCSD(T)": 1563.6, "ZBL": 1518.0, "Kr–C": 1396.9, "Molière": 1841.1}, {"distance_Å": 0.7, "r²SCAN": 940.9, "LDA": 934.1, "PBE0": 940.2, "ωB97M-V": 942.4, "Hartree–Fock": 948.3, "MP2": 944.0, "CCSD(T)": 944.8, "ZBL": 894.4, "Kr–C": 812.0, "Molière": 1102.4}, {"distance_Å": 0.8, "r²SCAN": 568.7, "LDA": 563.3, "PBE0": 568.1, "ωB97M-V": 569.9, "Hartree–Fock": 574.7, "MP2": 570.2, "CCSD(T)": 571.1, "ZBL": 547.9, "Kr–C": 490.7, "Molière": 674.6}, {"distance_Å": 0.9, "r²SCAN": 349.1, "LDA": 345.1, "PBE0": 348.8, "ωB97M-V": 350.2, "Hartree–Fock": 353.8, "MP2": 349.8, "CCSD(T)": 350.7, "ZBL": 346.1, "Kr–C": 305.1, "Molière": 419.6}, {"distance_Å": 1.0, "r²SCAN": 222.2, "LDA": 219.2, "PBE0": 222.2, "ωB97M-V": 223.2, "Hartree–Fock": 226.4, "MP2": 222.6, "CCSD(T)": 223.5, "ZBL": 224.2, "Kr–C": 193.8, "Molière": 264.2}, {"distance_Å": 1.1, "r²SCAN": 146.6, "LDA": 144.1, "PBE0": 146.7, "ωB97M-V": 147.5, "Hartree–Fock": 150.4, "MP2": 146.9, "CCSD(T)": 147.7, "ZBL": 148.5, "Kr–C": 125.1, "Molière": 168.1}, {"distance_Å": 1.2, "r²SCAN": 99.28, "LDA": 97.14, "PBE0": 99.45, "ωB97M-V": 100.2, "Hartree–Fock": 102.8, "MP2": 99.59, "CCSD(T)": 100.4, "ZBL": 100.3, "Kr–C": 81.74, "Molière": 107.8}, {"distance_Å": 1.3, "r²SCAN": 68.39, "LDA": 66.54, "PBE0": 68.63, "ωB97M-V": 69.25, "Hartree–Fock": 71.7, "MP2": 68.78, "CCSD(T)": 69.59, "ZBL": 69.0, "Kr–C": 53.92, "Molière": 69.64}, {"distance_Å": 1.4, "r²SCAN": 47.62, "LDA": 46.04, "PBE0": 47.92, "ωB97M-V": 48.46, "Hartree–Fock": 50.67, "MP2": 48.11, "CCSD(T)": 48.86, "ZBL": 48.23, "Kr–C": 35.85, "Molière": 45.25}, {"distance_Å": 1.5, "r²SCAN": 33.43, "LDA": 32.1, "PBE0": 33.78, "ωB97M-V": 34.25, "Hartree–Fock": 36.18, "MP2": 34.03, "CCSD(T)": 34.68, "ZBL": 34.22, "Kr–C": 23.98, "Molière": 29.55}, {"distance_Å": 1.6, "r²SCAN": 23.65, "LDA": 22.53, "PBE0": 24.0, "ωB97M-V": 24.45, "Hartree–Fock": 26.08, "MP2": 24.24, "CCSD(T)": 24.77, "ZBL": 24.61, "Kr–C": 16.13, "Molière": 19.39}, {"distance_Å": 1.8, "r²SCAN": 11.89, "LDA": 11.14, "PBE0": 12.29, "ωB97M-V": 12.77, "Hartree–Fock": 13.91, "MP2": 12.57, "CCSD(T)": 12.96, "ZBL": 13.19, "Kr–C": 7.386, "Molière": 8.439}, {"distance_Å": 2.0, "r²SCAN": 5.892, "LDA": 5.413, "PBE0": 6.301, "ωB97M-V": 6.759, "Hartree–Fock": 7.574, "MP2": 6.58, "CCSD(T)": 6.895, "ZBL": 7.35, "Kr–C": 3.428, "Molière": 3.719}, {"distance_Å": 2.2, "r²SCAN": 2.68, "LDA": 2.401, "PBE0": 3.088, "ωB97M-V": 3.543, "Hartree–Fock": 4.096, "MP2": 3.351, "CCSD(T)": 3.62, "ZBL": 4.224, "Kr–C": 1.608, "Molière": 1.656}, {"distance_Å": 2.4, "r²SCAN": 0.932, "LDA": 0.801, "PBE0": 1.334, "ωB97M-V": 1.798, "Hartree–Fock": 2.129, "MP2": 1.593, "CCSD(T)": 1.822, "ZBL": 2.485, "Kr–C": 0.76, "Molière": 0.743}, {"distance_Å": 2.6, "r²SCAN": 0.024, "LDA": 0.003, "PBE0": 0.419, "ωB97M-V": 0.891, "Hartree–Fock": 1.032, "MP2": 0.688, "CCSD(T)": 0.87, "ZBL": 1.488, "Kr–C": 0.362, "Molière": 0.336}, {"distance_Å": 2.8, "r²SCAN": -0.384, "LDA": -0.434, "PBE0": 0.006, "ωB97M-V": 0.324, "Hartree–Fock": 0.465, "MP2": 0.293, "CCSD(T)": 0.335, "ZBL": 0.903, "Kr–C": 0.173, "Molière": 0.153}], "closest_approach": {"about": "The turning point of a head-on collision with that energy in the centre-of-mass frame, by interpolating each method's energies.", "values": [{"energy_eV": 1, "distance_Å": {"r²SCAN": 2.389, "LDA": 2.366, "PBE0": 2.459, "ωB97M-V": 2.571, "Hartree–Fock": 2.608, "MP2": 2.512, "CCSD(T)": 2.565, "ZBL": 2.759, "Kr–C": 2.327, "Molière": 2.326}, "formulas'_errors_in_%_of_r²SCAN's_distance": {"ZBL": 15.5, "Kr–C": -2.6, "Molière": -2.7}, "of_the_methods_but_Hartree–Fock": {"spread_in_%_of_r²SCAN's_distance": 8.6, "against_ZBL": "all stop the atoms closer together"}}, {"energy_eV": 3, "distance_Å": {"r²SCAN": 2.174, "LDA": 2.149, "PBE0": 2.208, "ωB97M-V": 2.25, "Hartree–Fock": 2.297, "MP2": 2.231, "CCSD(T)": 2.256, "ZBL": 2.328, "Kr–C": 2.035, "Molière": 2.053}, "formulas'_errors_in_%_of_r²SCAN's_distance": {"ZBL": 7.1, "Kr–C": -6.4, "Molière": -5.6}, "of_the_methods_but_Hartree–Fock": {"spread_in_%_of_r²SCAN's_distance": 4.9, "against_ZBL": "all stop the atoms closer together"}}, {"energy_eV": 10, "distance_Å": {"r²SCAN": 1.85, "LDA": 1.831, "PBE0": 1.862, "ωB97M-V": 1.877, "Hartree–Fock": 1.908, "MP2": 1.871, "CCSD(T)": 1.882, "ZBL": 1.893, "Kr–C": 1.722, "Molière": 1.759}, "formulas'_errors_in_%_of_r²SCAN's_distance": {"ZBL": 2.3, "Kr–C": -6.9, "Molière": -4.9}, "of_the_methods_but_Hartree–Fock": {"spread_in_%_of_r²SCAN's_distance": 2.8, "against_ZBL": "all stop the atoms closer together"}}, {"energy_eV": 30, "distance_Å": {"r²SCAN": 1.531, "LDA": 1.519, "PBE0": 1.535, "ωB97M-V": 1.539, "Hartree–Fock": 1.557, "MP2": 1.537, "CCSD(T)": 1.543, "ZBL": 1.539, "Kr–C": 1.444, "Molière": 1.496}, "formulas'_errors_in_%_of_r²SCAN's_distance": {"ZBL": 0.5, "Kr–C": -5.7, "Molière": -2.3}, "of_the_methods_but_Hartree–Fock": {"spread_in_%_of_r²SCAN's_distance": 1.6, "against_ZBL": "they disagree on the sign"}}, {"energy_eV": 100, "distance_Å": {"r²SCAN": 1.198, "LDA": 1.192, "PBE0": 1.199, "ωB97M-V": 1.2, "Hartree–Fock": 1.208, "MP2": 1.199, "CCSD(T)": 1.201, "ZBL": 1.201, "Kr–C": 1.152, "Molière": 1.217}, "formulas'_errors_in_%_of_r²SCAN's_distance": {"ZBL": 0.2, "Kr–C": -3.8, "Molière": 1.6}, "of_the_methods_but_Hartree–Fock": {"spread_in_%_of_r²SCAN's_distance": 0.7, "against_ZBL": "they disagree on the sign"}}, {"energy_eV": 300, "distance_Å": {"r²SCAN": 0.933, "LDA": 0.93, "PBE0": 0.933, "ωB97M-V": 0.933, "Hartree–Fock": 0.936, "MP2": 0.933, "CCSD(T)": 0.934, "ZBL": 0.932, "Kr–C": 0.904, "Molière": 0.972}, "formulas'_errors_in_%_of_r²SCAN's_distance": {"ZBL": 0.0, "Kr–C": -3.1, "Molière": 4.2}, "of_the_methods_but_Hartree–Fock": {"spread_in_%_of_r²SCAN's_distance": 0.4, "against_ZBL": "they disagree on the sign"}}, {"energy_eV": 1000, "distance_Å": {"r²SCAN": 0.688, "LDA": 0.686, "PBE0": 0.688, "ωB97M-V": 0.688, "Hartree–Fock": 0.689, "MP2": 0.688, "CCSD(T)": 0.689, "ZBL": 0.678, "Kr–C": 0.661, "Molière": 0.72}, "formulas'_errors_in_%_of_r²SCAN's_distance": {"ZBL": -1.4, "Kr–C": -4.0, "Molière": 4.6}, "of_the_methods_but_Hartree–Fock": {"spread_in_%_of_r²SCAN's_distance": 0.3, "against_ZBL": "all stop the atoms farther apart"}}, {"energy_eV": 3000, "distance_Å": {"r²SCAN": 0.4834, "LDA": 0.4827, "PBE0": 0.4833, "ωB97M-V": 0.4835, "Hartree–Fock": 0.484, "MP2": 0.4837, "CCSD(T)": 0.4837, "ZBL": 0.4839, "Kr–C": 0.4735, "Molière": 0.51}, "formulas'_errors_in_%_of_r²SCAN's_distance": {"ZBL": 0.1, "Kr–C": -2.1, "Molière": 5.5}, "of_the_methods_but_Hartree–Fock": {"spread_in_%_of_r²SCAN's_distance": 0.2, "against_ZBL": "all stop the atoms closer together"}}]}, "momentum_transfer_cross_section": {"about": "The classical scattering integral of 1 − cos θ over the impact area, at that energy in the centre-of-mass frame, by our own quadrature. A calculated curve counts only where it's positive, so the pair's attraction is left out. The nuclear stopping is the energy that the moving atom loses to one at rest, integrated over the impact area, and so is that area times half its loss in a head-on collision. It's for the elements' mean masses, and leaves out electronic stopping.", "values": [{"energy_eV": 100, "area_Å²": {"r²SCAN": 5.27, "LDA": 5.21, "PBE0": 5.27, "ωB97M-V": 5.28, "Hartree–Fock": 5.37, "MP2": 5.27, "CCSD(T)": 5.3, "ZBL": 5.25, "Kr–C": 4.79, "Molière": 5.27}, "formulas'_errors_in_%_of_r²SCAN's_area": {"ZBL": -0.3, "Kr–C": -9.1, "Molière": 0.0}, "nuclear_stopping": {"Sr on In": {"energy_in_the_laboratory_eV": 176, "eV_Å²": {"r²SCAN": 456.0, "ZBL": 455.0}}, "In on Sr": {"energy_in_the_laboratory_eV": 231, "eV_Å²": {"r²SCAN": 597.0, "ZBL": 596.0}}}}, {"energy_eV": 300, "area_Å²": {"r²SCAN": 3.23, "LDA": 3.21, "PBE0": 3.23, "ωB97M-V": 3.24, "Hartree–Fock": 3.26, "MP2": 3.23, "CCSD(T)": 3.24, "ZBL": 3.24, "Kr–C": 3.03, "Molière": 3.46}, "formulas'_errors_in_%_of_r²SCAN's_area": {"ZBL": 0.1, "Kr–C": -6.3, "Molière": 7.0}, "nuclear_stopping": {"Sr on In": {"energy_in_the_laboratory_eV": 529, "eV_Å²": {"r²SCAN": 840.0, "ZBL": 841.0}}, "In on Sr": {"energy_in_the_laboratory_eV": 693, "eV_Å²": {"r²SCAN": 1100.0, "ZBL": 1100.0}}}}, {"energy_eV": 1000, "area_Å²": {"r²SCAN": 1.81, "LDA": 1.8, "PBE0": 1.81, "ωB97M-V": 1.81, "Hartree–Fock": 1.82, "MP2": 1.81, "CCSD(T)": 1.81, "ZBL": 1.77, "Kr–C": 1.68, "Molière": 1.98}, "formulas'_errors_in_%_of_r²SCAN's_area": {"ZBL": -2.0, "Kr–C": -7.1, "Molière": 9.6}, "nuclear_stopping": {"Sr on In": {"energy_in_the_laboratory_eV": 1763, "eV_Å²": {"r²SCAN": 1570.0, "ZBL": 1540.0}}, "In on Sr": {"energy_in_the_laboratory_eV": 2310, "eV_Å²": {"r²SCAN": 2050.0, "ZBL": 2010.0}}}}, {"energy_eV": 3000, "area_Å²": {"r²SCAN": 0.953, "LDA": 0.95, "PBE0": 0.952, "ωB97M-V": 0.953, "Hartree–Fock": 0.956, "MP2": 0.954, "CCSD(T)": 0.954, "ZBL": 0.941, "Kr–C": 0.898, "Molière": 1.06}, "formulas'_errors_in_%_of_r²SCAN's_area": {"ZBL": -1.2, "Kr–C": -5.7, "Molière": 11.3}, "nuclear_stopping": {"Sr on In": {"energy_in_the_laboratory_eV": 5289, "eV_Å²": {"r²SCAN": 2470.0, "ZBL": 2440.0}}, "In on Sr": {"energy_in_the_laboratory_eV": 6931, "eV_Å²": {"r²SCAN": 3240.0, "ZBL": 3200.0}}}}]}, "electronic_states": {"about": "In r²SCAN. The screening is the energy as a share of the bare nuclei's repulsion. The spin is the excess of electrons with one spin over those with the other, or 2S. Where S² is well over S(S + 1), the determinant mixes several spin states, and its spin needn't be the true ground state's. Other methods' spins are given where their lowest configuration's differs. A dipole is positive if the second atom's end is. The next configuration's energy is over the lowest's, and is given only where one that was run lies within 1 eV. It has to differ in its numbers of σ, π, δ or φ electrons, or of doubly filled orbitals.", "values": [{"distance_Å": 0.3, "screening": 0.123, "electrons": "32 σ, 39 π, 12 δ, 4 φ", "spin": 1, "S²": 0.78, "highest_filled_level_eV": -4.11, "dipole_D": -2.07, "next_configuration_eV": 0.17, "starts_tried": 19}, {"distance_Å": 0.35, "screening": 0.0981, "electrons": "32 σ, 38 π, 13 δ, 4 φ", "spin": 3, "S²": 3.78, "highest_filled_level_eV": -3.46, "dipole_D": -3.48, "next_configuration_eV": 0.27, "starts_tried": 29}, {"distance_Å": 0.4, "screening": 0.0784, "electrons": "34 σ, 37 π, 12 δ, 4 φ", "spin": 3, "S²": 3.75, "highest_filled_level_eV": -3.3, "dipole_D": -0.53, "spin_in_other_methods": {"LDA": 1, "ωB97M-V": 1, "MP2": 1, "CCSD(T)": 1}, "next_configuration_eV": 0.2, "starts_tried": 25}, {"distance_Å": 0.45, "screening": 0.0623, "electrons": "35 σ, 36 π, 14 δ, 2 φ", "spin": 5, "S²": 8.76, "highest_filled_level_eV": -3.78, "dipole_D": -2.12, "next_configuration_eV": 0.92, "starts_tried": 23}, {"distance_Å": 0.5, "screening": 0.0506, "electrons": "36 σ, 36 π, 14 δ, 1 φ", "spin": 3, "S²": 3.76, "highest_filled_level_eV": -3.9, "dipole_D": -1.59, "next_configuration_eV": 0.57, "starts_tried": 29}, {"distance_Å": 0.6, "screening": 0.0349, "electrons": "35 σ, 38 π, 14 δ", "spin": 5, "S²": 8.75, "highest_filled_level_eV": -3.28, "dipole_D": -2.84, "spin_in_other_methods": {"ωB97M-V": 3, "CCSD(T)": 3}, "next_configuration_eV": 0.18, "starts_tried": 23}, {"distance_Å": 0.7, "screening": 0.0246, "electrons": "36 σ, 38 π, 13 δ", "spin": 3, "S²": 3.77, "highest_filled_level_eV": -3.24, "dipole_D": -4.91, "next_configuration_eV": 0.36, "starts_tried": 22}, {"distance_Å": 0.8, "screening": 0.017, "electrons": "36 σ, 39 π, 12 δ", "spin": 1, "S²": 0.77, "highest_filled_level_eV": -3.07, "dipole_D": -5.73, "next_configuration_eV": 0.28, "starts_tried": 17}, {"distance_Å": 0.9, "screening": 0.0117, "electrons": "36 σ, 39 π, 12 δ", "spin": 1, "S²": 0.76, "highest_filled_level_eV": -3.03, "dipole_D": -6.07, "next_configuration_eV": 0.43, "starts_tried": 14}, {"distance_Å": 1.0, "screening": 0.00829, "electrons": "36 σ, 39 π, 12 δ", "spin": 1, "S²": 0.76, "highest_filled_level_eV": -3.04, "dipole_D": -6.64, "next_configuration_eV": 0.43, "starts_tried": 14}, {"distance_Å": 1.1, "screening": 0.00601, "electrons": "36 σ, 39 π, 12 δ", "spin": 1, "S²": 0.76, "highest_filled_level_eV": -3.01, "dipole_D": -7.23, "spin_in_other_methods": {"Hartree–Fock": 3}, "next_configuration_eV": 0.39, "starts_tried": 17}, {"distance_Å": 1.2, "screening": 0.00444, "electrons": "36 σ, 39 π, 12 δ", "spin": 1, "S²": 0.76, "highest_filled_level_eV": -2.96, "dipole_D": -7.72, "spin_in_other_methods": {"Hartree–Fock": 3}, "next_configuration_eV": 0.34, "starts_tried": 17}, {"distance_Å": 1.3, "screening": 0.00332, "electrons": "36 σ, 39 π, 12 δ", "spin": 1, "S²": 0.76, "highest_filled_level_eV": -2.88, "dipole_D": -8.04, "spin_in_other_methods": {"Hartree–Fock": 3}, "next_configuration_eV": 0.28, "starts_tried": 17}, {"distance_Å": 1.4, "screening": 0.00249, "electrons": "36 σ, 39 π, 12 δ", "spin": 1, "S²": 0.76, "highest_filled_level_eV": -2.81, "dipole_D": -8.2, "spin_in_other_methods": {"Hartree–Fock": 3}, "next_configuration_eV": 0.19, "starts_tried": 16}, {"distance_Å": 1.5, "screening": 0.00187, "electrons": "36 σ, 39 π, 12 δ", "spin": 1, "S²": 0.76, "highest_filled_level_eV": -2.73, "dipole_D": -8.25, "spin_in_other_methods": {"Hartree–Fock": 3}, "next_configuration_eV": 0.09, "starts_tried": 16}, {"distance_Å": 1.6, "screening": 0.00141, "electrons": "37 σ, 38 π, 12 δ", "spin": 3, "S²": 3.76, "highest_filled_level_eV": -3.36, "dipole_D": -2.47, "spin_in_other_methods": {"ωB97M-V": 1}, "next_configuration_eV": 0.0, "starts_tried": 17}, {"distance_Å": 1.8, "screening": 0.000798, "electrons": "37 σ, 38 π, 12 δ", "spin": 3, "S²": 3.76, "highest_filled_level_eV": -3.35, "dipole_D": -2.4, "next_configuration_eV": 0.21, "starts_tried": 17}, {"distance_Å": 2.0, "screening": 0.000439, "electrons": "37 σ, 38 π, 12 δ", "spin": 3, "S²": 3.76, "highest_filled_level_eV": -3.38, "dipole_D": -2.38, "next_configuration_eV": 0.47, "starts_tried": 17}, {"distance_Å": 2.2, "screening": 0.00022, "electrons": "37 σ, 38 π, 12 δ", "spin": 3, "S²": 3.76, "highest_filled_level_eV": -3.45, "dipole_D": -2.84, "next_configuration_eV": 0.79, "starts_tried": 18}, {"distance_Å": 2.4, "screening": 8.34e-05, "electrons": "37 σ, 38 π, 12 δ", "spin": 3, "S²": 3.76, "highest_filled_level_eV": -3.57, "dipole_D": -3.66, "next_configuration_eV": 0.95, "starts_tried": 18}, {"distance_Å": 2.6, "screening": 2.32e-06, "electrons": "37 σ, 38 π, 12 δ", "spin": 3, "S²": 3.76, "highest_filled_level_eV": -3.42, "dipole_D": -4.46, "next_configuration_eV": 0.57, "starts_tried": 19}, {"distance_Å": 2.8, "screening": -4.01e-05, "electrons": "37 σ, 38 π, 12 δ", "spin": 3, "S²": 3.76, "highest_filled_level_eV": -3.22, "dipole_D": -5.11, "spin_in_other_methods": {"LDA": 1, "ωB97M-V": 1, "CCSD(T)": 1}, "next_configuration_eV": 0.23, "starts_tried": 19}]}, "convergence_with_the_basis": [{"distance_Å": 0.5, "r²SCAN_eV": {"double_zeta": 2733.9, "triple_zeta": 2711.3, "quadruple_zeta": 2704.7}, "triple_over_quadruple_in_%": 0.2}, {"distance_Å": 0.9, "r²SCAN_eV": {"double_zeta": 351.9, "triple_zeta": 349.1, "quadruple_zeta": 348.0}, "triple_over_quadruple_in_%": 0.3}, {"distance_Å": 1.5, "r²SCAN_eV": {"double_zeta": 33.89, "triple_zeta": 33.43, "quadruple_zeta": 33.2}, "triple_over_quadruple_in_%": 0.7}, {"distance_Å": 2.2, "r²SCAN_eV": {"double_zeta": 2.718, "triple_zeta": 2.68, "quadruple_zeta": 2.641}, "triple_over_quadruple_in_%": 1.5}], "against_VASP": {"about": "How close VASP's PAW files can come. These are other runs than those above: r²SCAN without spin and with Fermi smearing of 0.3 eV, for the pair and its atoms, so that both codes treat spin and occupations alike. The values are free energies. VASP had its PBE-made files, a cubic box of 11 Å and the stated cutoff. Its error is against PySCF with all electrons, and includes those of its frozen cores, its overlapping spheres, its cutoff and its box, and that of PySCF's basis. The box's reached 3.5% in tests with Cs, at 3 eV. VASP's error is given as a percentage only where the all-electron repulsion is over 3 eV. A null is a run that didn't converge or finish, as VASP's may not where its spheres overlap far.", "values": [{"distance_Å": 1.0, "all_electrons_eV": 222.3, "VASP_eV": {"Sr_sv and In at 400 eV": 94.63, "Sr_sv and In_d at 400 eV": 179.6, "Sr_sv_GW and In_sv_GW at 900 eV": 272.2}, "error_in_%": {"Sr_sv and In at 400 eV": -57.4, "Sr_sv and In_d at 400 eV": -19.2, "Sr_sv_GW and In_sv_GW at 900 eV": 22.5}}, {"distance_Å": 1.1, "all_electrons_eV": 146.6, "VASP_eV": {"Sr_sv and In at 400 eV": 72.04, "Sr_sv and In_d at 400 eV": 125.9, "Sr_sv_GW and In_sv_GW at 900 eV": 179.5}, "error_in_%": {"Sr_sv and In at 400 eV": -50.9, "Sr_sv and In_d at 400 eV": -14.1, "Sr_sv_GW and In_sv_GW at 900 eV": 22.4}}, {"distance_Å": 1.2, "all_electrons_eV": 99.3, "VASP_eV": {"Sr_sv and In at 400 eV": 56.34, "Sr_sv and In_d at 400 eV": 92.04, "Sr_sv_GW and In_sv_GW at 900 eV": 116.9}, "error_in_%": {"Sr_sv and In at 400 eV": -43.3, "Sr_sv and In_d at 400 eV": -7.3, "Sr_sv_GW and In_sv_GW at 900 eV": 17.8}}, {"distance_Å": 1.3, "all_electrons_eV": 68.38, "VASP_eV": {"Sr_sv and In at 400 eV": 45.34, "Sr_sv and In_d at 400 eV": 67.06, "Sr_sv_GW and In_sv_GW at 900 eV": 76.21}, "error_in_%": {"Sr_sv and In at 400 eV": -33.7, "Sr_sv and In_d at 400 eV": -1.9, "Sr_sv_GW and In_sv_GW at 900 eV": 11.5}}, {"distance_Å": 1.4, "all_electrons_eV": 47.59, "VASP_eV": {"Sr_sv and In at 400 eV": 37.03, "Sr_sv and In_d at 400 eV": 48.12, "Sr_sv_GW and In_sv_GW at 900 eV": 50.37}, "error_in_%": {"Sr_sv and In at 400 eV": -22.2, "Sr_sv and In_d at 400 eV": 1.1, "Sr_sv_GW and In_sv_GW at 900 eV": 5.8}}, {"distance_Å": 1.5, "all_electrons_eV": 33.37, "VASP_eV": {"Sr_sv and In at 400 eV": 29.93, "Sr_sv and In_d at 400 eV": 34.18, "Sr_sv_GW and In_sv_GW at 900 eV": 34.04}, "error_in_%": {"Sr_sv and In at 400 eV": -10.3, "Sr_sv and In_d at 400 eV": 2.4, "Sr_sv_GW and In_sv_GW at 900 eV": 2.0}}, {"distance_Å": 1.6, "all_electrons_eV": 23.57, "VASP_eV": {"Sr_sv and In at 400 eV": 23.48, "Sr_sv and In_d at 400 eV": 24.19, "Sr_sv_GW and In_sv_GW at 900 eV": 23.56}, "error_in_%": {"Sr_sv and In at 400 eV": -0.4, "Sr_sv and In_d at 400 eV": 2.7, "Sr_sv_GW and In_sv_GW at 900 eV": 0.0}}, {"distance_Å": 1.8, "all_electrons_eV": 11.95, "VASP_eV": {"Sr_sv and In at 400 eV": 13.22, "Sr_sv and In_d at 400 eV": 12.24, "Sr_sv_GW and In_sv_GW at 900 eV": 11.88}, "error_in_%": {"Sr_sv and In at 400 eV": 10.6, "Sr_sv and In_d at 400 eV": 2.4, "Sr_sv_GW and In_sv_GW at 900 eV": -0.6}}, {"distance_Å": 2.0, "all_electrons_eV": 6.1, "VASP_eV": {"Sr_sv and In at 400 eV": 6.893, "Sr_sv and In_d at 400 eV": 6.266, "Sr_sv_GW and In_sv_GW at 900 eV": 6.096}, "error_in_%": {"Sr_sv and In at 400 eV": 13.0, "Sr_sv and In_d at 400 eV": 2.7, "Sr_sv_GW and In_sv_GW at 900 eV": -0.1}}, {"distance_Å": 2.2, "all_electrons_eV": 3.016, "VASP_eV": {"Sr_sv and In at 400 eV": 3.362, "Sr_sv and In_d at 400 eV": 3.104, "Sr_sv_GW and In_sv_GW at 900 eV": 3.027}, "error_in_%": {"Sr_sv and In at 400 eV": 11.5, "Sr_sv and In_d at 400 eV": 2.9, "Sr_sv_GW and In_sv_GW at 900 eV": 0.3}}]}, "run_times": ["a free atom's levels in PySCF, in r²SCAN and then Hartree–Fock, to choose its frozen core, 2 runs (1 atoms): 3 s each on 16 vCPUs (AMD EPYC).", "all-electron runs of a free atom in PySCF: a search of its configurations in r²SCAN, and then LDA, PBE0, ωB97M-V, Hartree–Fock, MP2 and CCSD(T), 2 runs (1 atoms): 30 to 34 s each on 16 vCPUs (AMD EPYC).", "all-electron runs of the pair at each distance in PySCF: a search of its configurations in r²SCAN, and then LDA, PBE0, ωB97M-V, Hartree–Fock, MP2 and CCSD(T) (2 atoms): 6,631 s on 32 vCPUs (AMD EPYC).", "a search of the pair's configurations, in all-electron Hartree–Fock in PySCF (2 atoms): 2,663 s on 16 vCPUs (AMD EPYC).", "all-electron r²SCAN single points without spin in PySCF, of the pair and its atoms (2 atoms): 145 s on 16 vCPUs (AMD EPYC)."]}